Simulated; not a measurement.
{"formula": "Rb6SeI2Cl2", "space_group": "C2/m", "property": "electric field gradients and quadrupole couplings", "method": {"name": "r²SCAN+rVV10", "program": "dft", "known_error": "In our tests on 74 crystals, 83 quadrupole couplings of various elements lay typically 10% from the measured ones, and within 25% four times in five, though small ones can be far off."}, "notes": ["The gradients are for atoms at rest. Vzz is the tensor's principal value of largest size. A coupling is the size of eQVzz/h, for the isotope's tabulated quadrupole moment Q (Stone, IAEA, INDC(NDS)-0833, 2021). A site's number counts its element's sites in the structure's order.", "Spin–orbit coupling is left out, which can move the gradients at and beside I. In our tests it moved some heavy elements' by next to nothing, and Bi's in Bi₂Se₃ by over half.", "The remaining notes are on the crystal's structure and ground state.", "The gap in r²SCAN+rVV10 is typically 20 to 30% too narrow, by our tests."], "caution": "Some of these results are doubtful; see the notes after them.", "values": {"sites": {"Rb1": {"Vzz_1e21_V_per_m2": -0.54, "asymmetry": 0.94, "isotope": "87Rb", "quadrupole_coupling_size_MHz": 1.75, "highest_NQR_line_MHz": 0.994}, "Rb2": {"Vzz_1e21_V_per_m2": -5.03, "asymmetry": 0.81, "isotope": "87Rb", "quadrupole_coupling_size_MHz": 16.2, "highest_NQR_line_MHz": 8.96}, "Se": {"Vzz_1e21_V_per_m2": 3.16, "asymmetry": 0.28}, "I": {"Vzz_1e21_V_per_m2": -0.62, "asymmetry": 0.72, "isotope": "127I", "quadrupole_coupling_size_MHz": 10.3, "highest_NQR_line_MHz": 2.86}, "Cl": {"Vzz_1e21_V_per_m2": 0.45, "asymmetry": 0.51, "Vzz_axis": "at 74° to its shortest bond (to Rb)", "isotope": "35Cl", "quadrupole_coupling_size_MHz": 0.884, "highest_NQR_line_MHz": 0.461}}}, "structure": {"cell": {"a": 8.354, "b": 14.65, "c": 8.838, "beta": 108.99}, "sites": [["Rb", "4i", 0.2494, 0, 0.7843], ["Rb", "8j", 0.2272, 0.172, 0.2053], ["Se", "2a", 0, 0, 0], ["I", "4h", 0, 0.1716, 0.5], ["Cl", "4g", 0, 0.3391, 0]], "relaxed_in": "r²SCAN+rVV10", "starting_structure": "a calculated one from the Alexandria database"}, "ground_state": {"method": "r²SCAN+rVV10", "program": "dft", "energy_above_hull_meV_per_atom": 63, "magnetic_order": "none"}, "notes_on_the_results": {"notes": ["By Löwdin's projections, Cl's p orbital along the axis of Vzz holds 1.94 electrons, and the two across it 1.94 each on average. These counts move charge from anions to cations, so they compare only between sites with like neighbours, and to about 0.03 electron. In our tests an imbalance of under 0.2 electron followed the gradient poorly.", "Where the asymmetry is near 1, Vzz's sign and axis say little."]}, "run_times": {"this_property": ["r²SCAN+rVV10 single point with electric field gradients (11 atoms, 100 k-points): 23 s on 16 vCPUs (Intel Xeon).", "r²SCAN+rVV10 single point (11 atoms, 100 k-points): 11 s on 16 vCPUs (AMD EPYC).", "Together these used 9.1 vCPU-minutes."]}}